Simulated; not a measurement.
{"formula": "Rb2Ag4S3", "space_group": "C2/m", "property": "point defect", "of": {"defect": "interstitial Ag"}, "method": {"name": "r²SCAN supercell at one k-point, searched from several starting structures in PBEsol, corrected for its size, and set against HSE06's band edges", "program": "VASP 6.6.1, with our DFT code for the band edges and the permittivity, and pydefect 0.10.1 for the correction"}, "notes": ["Where Ag has a partly filled d or f shell, its levels are less sure, since r²SCAN misplaces such a shell.", "Only its likeliest places were calculated, so a lower one may have been missed. Only the nearest neighbours are listed, so longer bonds may be left out.", "The remaining notes are on the crystal's structure and ground state.", "r²SCAN puts Cu's and Ag's filled d levels too high, so such a compound's gap is typically 0.6 to 1.1 eV too narrow, and can close."], "caution": "Some of these results are doubtful; see the notes after them.", "values": {"host_band_gap_eV": 0.94, "stable_charges": [1], "further_charges_may_be_stable": true, "transition_levels": [], "formation_energy_with_fermi_level_at_valence_band_top_eV": {"+1": 0.55}, "formation_energy_with_fermi_level_in_mid_gap_eV": 1.02, "growth_for_these_energies": {"favours_the_defect": "most", "chemical_potentials_from_elements_at_0_K_eV": {"Ag": 0.0}, "in_equilibrium_with": ["elemental Ag"]}, "opposite_growth": {"chemical_potentials_from_elements_at_0_K_eV": {"Ag": -0.17}, "in_equilibrium_with": ["solid RbAgS from Alexandria", "solid RbAg₅S₃ from the Materials Project", "solid Rb₂S₃ from the Materials Project"], "adds_to_formation_energy_eV": 0.17}}, "structure": {"cell": {"a": 18.093, "b": 4.3, "c": 11.851, "beta": 108.39}, "sites": [["Rb", "4i", 0.1688, 0, 0.3407], ["Rb", "4i", 0.3113, 0, 0.1581], ["Ag", "4i", 0.0841, 0, 0.5833], ["Ag", "4i", 0.0873, 0, 0.0079], ["Ag", "4i", 0.4813, 0, 0.8688], ["Ag", "4i", 0.4882, 0, 0.6258], ["S", "4i", 0.0324, 0, 0.7742], ["S", "4i", 0.347, 0, 0.8929], ["S", "4i", 0.3614, 0, 0.4596]], "relaxed_in": "r²SCAN", "starting_structure": "a calculated one from the Materials Project"}, "ground_state": {"method": "r²SCAN", "program": "our DFT code", "energy_above_hull_meV_per_atom": 1, "magnetic_order": "none"}, "notes_on_the_results": {"notes": ["Charges from +3 to −1 were calculated, in a supercell of 54 atoms whose images lie 11.1 Å apart. There, at one mean-value k-point, away from Γ, VASP relaxed ten defect structures with PBEsol, and then, with r²SCAN, the best at each charge that the defect held. A relaxation stops, often at its first step in the second functional, once it is predicted to gain under 4 meV more in the first or 8 meV in the second, and that gain is counted. One that runs out of steps may have up to 50 meV left. The size correction (after Kumagai and Oba) uses a static permittivity of 8 to 22 by axis, from our DFT code's perturbation theory with r²SCAN. That functional gives this crystal a direct gap of only 0.44 eV, so the permittivity is a rough one, from a coarse k-mesh that avoids the points of high symmetry.", "Aligned by the mean electrostatic potential, HSE06's valence-band top lies 0.42 eV below r²SCAN's, and its conduction-band bottom 0.10 eV above r²SCAN's, whose gap is 0.42 eV with the supercell's settings. Unless it is said below, a deep level stays put while those edges move, so its depth changes by that edge's shift.", "At a charge of +1, it has 3 S at 2.54 to 2.70 Å and 1 Ag at 2.74 Å. At a charge of −1, it has 3 S at 2.49 to 2.68 Å and 1 Ag at 2.74 Å.", "These energies put the crystal 1 meV per atom above its competing phases of other formulas, which is within the functional's error, so it is taken as level with them, which narrows the chemical potentials' range or fixes them.", "At a charge of −1, but for the move of the conduction-band bottom to HSE06's, electrons are bound hardly more deeply than in the perfect crystal, if at all, and may lie on the host. So that charge isn't counted. Whether a charge more negative than +1 is stable isn't known, since that turns on an energy that this method can't give.", "These numbers aren't settled, and are only for information. With the Fermi level at the valence-band top, the formation energy came out at 2.37 eV at a charge of −1. Counted from the valence-band top, the runs put the level (+1/−1) at 0.91 eV."], "on_the_method": {"known_error": "This sort of defect wasn't checked systematically, but donors' levels deeper than 0.1 eV were 0.4 eV from measured ones on average, and anion vacancies' 0.6 eV; formation energies were 0.5 eV off for Schottky and Frenkel pairs, nearly all in halides, and a like calculation of neutral oxygen vacancies was 0.8 eV off."}}, "run_times": {"this_property": ["Our DFT code, r²SCAN single point (18 atoms, 24 k-points): 15 s on 4 vCPUs (AMD EPYC).", "Our DFT code, HSE06 single point, 2 runs (18 atoms, 60 k-points): 3.3 to 4.1 min each on 32 vCPUs (AMD EPYC).", "Our DFT code, r²SCAN single point with band energies (18 atoms, 60 k-points, bands at 4 k-points): 25 s on 4 vCPUs (AMD EPYC).", "Our DFT code, r²SCAN DFPT permittivity and Born charges with their ground state (18 atoms, 25 k-points): 4.7 min on 16 vCPUs (AMD EPYC).", "Our DFT code, r²SCAN DFPT Γ-point phonons with their ground state (18 atoms, 25 k-points): 23 min on 16 vCPUs (AMD EPYC).", "pydefect, finite-size charge corrections, 10 runs: 2 to 3 s each on 4 vCPUs (AMD EPYC), summing to 25 s.", "Its runs, timed or not, include those on the perfect crystal, and any on an element, but not those behind its hull of competing phases."]}}